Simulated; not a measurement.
{"formula": "Zr6Ga2C", "space_group": "P2_1/c", "property": "relaxed structure and formation energy", "method": {"name": "r²SCAN", "program": "dft", "known_error": "On alloys and other crystals with few anions or none in our tests, it missed measured formation enthalpies by 0.05 eV per atom and volumes by 1.5% on average. Its competing phases and elements may have used any of our builds. Put on one zero, their energies agreed within 0.13 meV per atom in nine of ten, but about one magnetic run in fifty ended in another state."}, "notes": ["A learned potential took the relaxation's first steps, and DFT finished it. No distortion of lower symmetry was looked for, except any that an order of spins or orbitals brings, so the crystal may be unstable against one.", "The hull is built from a list of measured and predicted phases of these elements, in the same method. Most of those were relaxed by a learned potential and then loosely by DFT, which in a few left the potential's cell as it was.", "In our tests the cohesive energies of 22 transition metals missed by 0.4 eV per atom on average, and a compound carries its elements' errors in proportion.", "The states at the Fermi level are averaged over about 0.1 eV.", "A label such as Zr1 counts that element's sites, in the structure's order.", "The formation energy is relative to ω-Zr (lower in r²SCAN than its usual form), α-Ga and graphite.", "Our list of phases has no other structure of this formula, so none was compared."], "caution": "Some of these results are doubtful; see the notes after them.", "structure": {"cell": {"a": 5.792, "b": 7.072, "c": 10.359, "beta": 122.75}, "sites": [["Zr", "4e", 0.137, 0.0279, 0.2546], ["Zr", "4e", 0.1929, 0.7015, 0.0491], ["Zr", "4e", 0.3812, 0.1664, 0.0461], ["Ga", "4e", 0.3157, 0.1113, 0.7442], ["C", "2a", 0, 0, 0]], "relaxed_in": "r²SCAN", "before_relaxation": {"source": "a calculated one from the Alexandria database", "space_group": "P2_1/c", "cell": {"a": 5.794, "b": 7.094, "c": 10.375, "beta": 122.58}, "sites": [["Zr", "4e", 0.139, 0.0268, 0.2549], ["Zr", "4e", 0.1916, 0.702, 0.048], ["Zr", "4e", 0.3811, 0.1679, 0.044], ["Ga", "4e", 0.3176, 0.1102, 0.7441], ["C", "2a", 0, 0, 0]]}}, "values": {"formation_energy_eV_per_atom": -0.512, "energy_above_hull_meV_per_atom": 98, "cohesive_energy_eV_per_atom": 5.78, "band_gap_eV": 0.0, "states_at_fermi_level_per_eV_per_atom": 0.79, "unenhanced_sommerfeld_coefficient_mJ_per_K2_per_mol_of_atoms": 1.87, "density_g_per_cm3": 6.5, "volume_Å3_per_atom": 19.82, "magnetic_order": "ferromagnetic", "kind_of_order_is_decided_in_this_method": false, "net_moment_μB_per_formula_unit": 1.12, "dimensions_of_bonding": 3, "is_polar": false, "nearest_neighbours_Å": {"Zr–C": 2.31, "Zr–Ga": 2.74}, "neighbours": {"Zr1": "1 C at 2.32 Å, 3 Ga (1 at 2.78, 1 at 2.81 and 1 at 3.31 Å) and 9 Zr at 3.24 to 3.67 Å", "Zr2": "1 C at 2.31 Å, 3 Ga (1 at 2.80, 1 at 2.82 and 1 at 2.94 Å) and 10 Zr at 3.06 to 3.67 Å", "Zr3": "1 C at 2.31 Å, 3 Ga (1 at 2.74, 1 at 2.77 and 1 at 2.96 Å) and 9 Zr at 3.06 to 3.54 Å", "Ga": "9 Zr at 2.74 to 3.31 Å", "C": "6 Zr (4 at 2.31 and 2 at 2.32 Å) [CZr₆ octahedron, angles 83 to 97°]"}, "lowest_mixture_of_other_formulas": [{"formula": "Zr3GaC", "space_group": "Cmcm", "share_of_atoms": 0.556, "formation_energy_eV_per_atom": -0.78, "structure_is_from": "Alexandria"}, {"formula": "Zr2Ga", "space_group": "I4/mcm", "share_of_atoms": 0.333, "formation_energy_eV_per_atom": -0.53, "structure_is_from": "the Materials Project"}, {"formula": "Zr", "share_of_atoms": 0.111}], "energy_above_that_mixture_meV_per_atom": 98}, "notes_on_the_results": {"notes": ["The magnetic order is undecided, since the lowest states are too close to rank with confidence. DFT often gives a metal weak moments that the real one lacks, so this one's may not be real."]}, "run_times": {"relaxation_and_ground_state": ["The learned potential PET-MAD, first guess at the structure, which DFT may not use (18 atoms): 15 s on 4 vCPUs (Intel Xeon).", "r²SCAN single point, 12 runs (18 atoms): from 15 s (96 k-points, light settings) to 5.8 min (96 k-points, spin-polarised, light settings) on 4 vCPUs, summing to 24 min.", "r²SCAN relaxation (18 atoms, 120 k-points, spin-polarised, 6 steps): 50 s on 16 vCPUs (AMD EPYC).", "r²SCAN relaxation (18 atoms, 120 k-points, 5 steps): 75 s on 4 vCPUs (Intel Xeon 6975P-C).", "r²SCAN single point with band energies (18 atoms, 240 k-points, bands at 176 k-points, spin-polarised): 1.9 min on 16 vCPUs (AMD EPYC).", "Together these used 2.5 vCPU-hours."]}}